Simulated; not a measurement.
{"formula": "BaMg2In2", "space_group": "I4/mmm", "property": "plasma frequency and Fermi velocity", "method": {"name": "r²SCAN", "program": "The DFT code and BoltzTraP2 26.3.1", "known_error": "In our tests on 28 metals, its plasma frequencies missed the measured ones by 13% in the median and were mostly too high, most of all in the magnets Fe and FeSn, at 1.7 and 2.6 times the measured."}, "notes": ["BoltzTraP2 interpolated the bands from 338 irreducible k-points. The sums over the Fermi surface are at 300 K, without spin–orbit coupling. The plasma frequency is Drude's, unscreened. All electrons are taken to have one mean free path λ, which isn't calculated. Correlations that make electrons heavier are left out."], "values": {"plasma_frequency_eV": 4.62, "rms_fermi_velocity_1e5_m_per_s": 7.53, "resistivity_times_mean_free_path_1e-16_ohm_m2": 17.9, "lowest_plasma_frequency_eV": 4.25, "highest_plasma_frequency_eV": 5.26, "resistivity_times_mean_free_path_along_best_axis_1e-16_ohm_m2": 15.0, "resistivity_times_mean_free_path_along_worst_axis_1e-16_ohm_m2": 19.9}, "structure": {"cell": {"a": 4.907, "c": 12.418}, "sites": [["Ba", "2a", 0, 0, 0], ["Mg", "4d", 0, 0.5, 0.25], ["In", "4e", 0, 0, 0.384]], "relaxed_in": "r²SCAN", "starting_structure": "a calculated one from the Materials Project"}, "ground_state": {"method": "r²SCAN", "program": "dft", "energy_above_hull_meV_per_atom": 0, "magnetic_order": "none"}, "notes_on_the_results": {"notes": ["The plasma frequency is 4.25 eV in the ab plane and 5.26 along c, with a root mean square of 4.62. On their own k-mesh, these sums have 0.43 states per eV and atom at the Fermi level.", "The resistivity times λ is 19.9 × 10⁻¹⁶ Ω m² in the ab plane and 15.0 along c, with a harmonic mean of 17.9."]}, "run_times": {"this_property": ["r²SCAN single point with band energies, 2 runs (5 atoms, 288 k-points): 12 s (bands at 153 k-points) and 14 s (bands at 60 k-points) on 4 vCPUs.", "r²SCAN single point with band energies, 3 runs (5 atoms, 288 k-points): from 5 s (bands at 338 k-points) to 10 s (bands at 320 k-points) on 16 vCPUs (AMD EPYC), summing to 24 s.", "BoltzTraP2, band interpolation and Boltzmann transport, 3 runs (5 atoms, 4 bands): from 7 s (60 irreducible k-points) to 7 s (338 irreducible k-points) on 4 vCPUs (AMD EPYC), summing to 21 s.", "Together these used 9.5 vCPU-minutes."]}}